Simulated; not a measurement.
{"formula": "CdAl2TeO6", "space_group": "C2/c", "property": "relaxed structure and formation energy", "method": {"name": "r²SCAN", "program": "dft", "known_error": "On oxides and halides in our tests, it missed measured formation enthalpies by 0.07 eV per atom and volumes by 1% on average. Its competing phases and elements may have used any of our builds. Put on one zero, their energies agreed within 0.13 meV per atom in nine of ten, but about one magnetic run in fifty ended in another state."}, "notes": ["A learned potential took the relaxation's first steps, and DFT finished it. No distortion of lower symmetry was looked for, except any that an order of spins or orbitals brings, so the crystal may be unstable against one.", "The values with spin–orbit coupling rest on a further run, with no atom moved. All the others leave it out.", "The hull is built from a list of measured and predicted phases of these elements, in the same method. Most of those were relaxed by a learned potential and then loosely by DFT, which in a few left the potential's cell as it was.", "A label such as O1 counts that element's sites, in the structure's order.", "The formation energy is relative to hcp Cd, fcc Al, trigonal Te and O₂ molecules.", "Our list of phases has no other structure of this formula, so none was compared.", "The gap in r²SCAN is typically 20 to 30% too narrow, by our tests."], "structure": {"cell": {"a": 10.198, "b": 9.066, "c": 5.71, "beta": 105.69}, "sites": [["Cd", "4e", 0, 0.0936, 0.25], ["Al", "8f", 0.2079, 0.4093, 0.2452], ["Te", "4e", 0, 0.7158, 0.25], ["O", "8f", 0.1086, 0.1256, 0.6648], ["O", "8f", 0.1186, 0.2523, 0.1006], ["O", "8f", 0.1757, 0.4547, 0.5204]], "relaxed_in": "r²SCAN", "before_relaxation": {"source": "a calculated one from the Alexandria database", "space_group": "C2/c", "cell": {"a": 10.259, "b": 9.242, "c": 5.767, "beta": 105.6}, "sites": [["Cd", "4e", 0, 0.0937, 0.25], ["Al", "8f", 0.2057, 0.4102, 0.2426], ["Te", "4e", 0, 0.717, 0.25], ["O", "8f", 0.1099, 0.1243, 0.6657], ["O", "8f", 0.1185, 0.253, 0.1013], ["O", "8f", 0.1717, 0.4569, 0.5155]]}}, "values": {"formation_energy_eV_per_atom": -2.196, "energy_above_hull_meV_per_atom": 78, "cohesive_energy_eV_per_atom": 4.95, "band_gap_eV": 3.53, "gap_is_direct": true, "least_direct_gap_eV": 3.53, "density_g_per_cm3": 5.1, "volume_Å3_per_atom": 12.71, "magnetic_order": "none", "formation_energy_with_spin_orbit_eV_per_atom": -2.189, "band_gap_with_spin_orbit_eV": 3.5, "least_direct_gap_with_spin_orbit_eV": 3.5, "dimensions_of_bonding": 3, "is_polar": false, "nearest_neighbours_Å": {"Al–O": 1.74, "Te–O": 1.96, "Cd–O": 2.2}, "neighbours": {"Cd": "6 O (2 at 2.20, 2 at 2.35 and 2 at 2.39 Å)", "Al": "4 O at 1.74 to 1.83 Å [AlO₄ tetrahedron, angles 102 to 117°]", "Te": "4 O (2 at 1.96 and 2 at 2.06 Å)", "O1": "1 Al at 1.83 Å, 1 Te at 1.96 Å (Al–O–Te 132°) and 2 Cd at 2.35 and 2.39 Å", "O2": "1 Al at 1.77 Å, 1 Te at 2.06 Å and 1 Cd at 2.20 Å", "O3": "2 Al at 1.74 and 1.75 Å (142° apart)"}, "shortest_distances_of_other_pairs_Å": {"Al–Al": 3.29, "Cd–Cd": 3.32, "Cd–Al": 3.41}, "lowest_mixture_of_other_formulas": [{"formula": "Al2O3", "space_group": "R-3c", "share_of_atoms": 0.5, "formation_energy_eV_per_atom": -3.308, "structure_is_from": "the Materials Project"}, {"formula": "CdTeO3", "space_group": "P2_1/c", "share_of_atoms": 0.5, "formation_energy_eV_per_atom": -1.239, "structure_is_from": "the Materials Project"}], "energy_above_that_mixture_meV_per_atom": 78}, "notes_on_the_results": {"notes": ["Through its 6 O, Cd shares edges with 2 Cd and 3 Te, and corners with 6 Al. Through its 4 O, Al shares corners with 3 Cd, 2 Al (Al–O–Al 142°) and 2 Te. Through its 4 O, Te shares edges with 3 Cd, and corners with 4 Al.", "No moments survive from a start with parallel spins.", "The band gap is direct, at the zone-boundary point k = (1, 0, 0). Here k is in the reciprocal axes of the conventional cell."]}, "run_times": {"relaxation_and_ground_state": ["The learned potential PET-MAD, first guess at the structure, which DFT may not use (20 atoms): 9 s on 4 vCPUs (AMD EPYC).", "r²SCAN single point, 2 runs (20 atoms): 12 s (30 k-points) and 32 s (40 k-points, spin-polarised) on 4 vCPUs (Intel Xeon).", "r²SCAN single point (20 atoms, 180 k-points): 10 s on 16 vCPUs (Intel Xeon).", "r²SCAN relaxation (20 atoms, 40 k-points, 7 steps): 9 s on 16 vCPUs (Intel Xeon).", "r²SCAN single point with band energies (20 atoms, 40 k-points, bands at 87 k-points): 15 s on 16 vCPUs (Intel Xeon).", "r²SCAN single point with band energies (20 atoms, 40 k-points, bands at 15 k-points): 22 s on 4 vCPUs (Intel Xeon).", "r²SCAN+SOC single point with band energies (20 atoms, 30 k-points, bands at 12 k-points): 21 s on 16 vCPUs (Intel Xeon).", "Together these used 20 vCPU-minutes."]}}